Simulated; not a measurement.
{"formula": "TiNbMoCo", "space_group": "F-43m", "property": "Bader charges", "method": {"name": "r²SCAN, with Bader's analysis of the density", "program": "our DFT code", "known_error": "In our tests on over 100 crystals, our DFT code's and VASP's mean charges of an element differed by 0.01 e in the median, and by about 0.3 e at most, in perchlorates, where our DFT code's match a calculation with all the electrons."}, "notes": ["A Bader charge is not an oxidation state: in a salt it's usually smaller, and in an alloy it also counts how the atoms share the space.", "Our own script averages the atoms' charges, and gives any maximum of the density on a bond between two like atoms of a non-metal or metalloid to those atoms.", "Electrons between the atoms, as in an electride, count as an atom's unless the density has a maximum there.", "The remaining notes are on the crystal's structure and ground state.", "r²SCAN puts the magnetic metals Cr, Fe and Co too low in energy beside many of their compounds, so one that has been made can seem unstable, most of all where that element is among its competing phases.", "r²SCAN can give a metal moments that are too large, or that the real one lacks, and can choose the wrong order."], "values": {"mean_charges_e": {"Ti": 1.25, "Nb": 0.67, "Mo": -0.96, "Co": -0.96}, "mean_basin_volumes_Å3": {"Ti": 10.1, "Nb": 14.9, "Mo": 19.4, "Co": 15.6}}, "structure": {"cell": {"a": 6.215}, "sites": [["Ti", "4a", 0, 0, 0], ["Nb", "4b", 0.5, 0.5, 0.5], ["Mo", "4c", 0.25, 0.25, 0.25], ["Co", "4d", 0.75, 0.75, 0.75]], "relaxed_in": "r²SCAN", "starting_structure": "a calculated one from the Alexandria database"}, "ground_state": {"method": "r²SCAN", "program": "our DFT code", "energy_above_hull_meV_per_atom": 107, "magnetic_order": "antiferromagnetic"}, "run_times": {"this_property": ["Our DFT code, r²SCAN single point with Bader charges (8 atoms, 720 k-points, spin-polarised): 2.5 min on 4 vCPUs (Intel Xeon)."]}}